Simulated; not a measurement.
{"property": "binding energies and charge levels of a defect pair", "host": "rhombohedral LaAlO₃", "formula": "LaAlO3", "space_group": "R-3c", "defect": "Si on a site of Al next to Sr on a site of La", "symbol": "Si_Al–Sr_La", "method": "The defects' values and the gaps are calculated by DFT, and not measured. The main ones are the hybrid HSE06's, with PBE0's and r²SCAN's beside them where those were obtained. The program is the DFT code, a plane-wave PAW code, at 420 eV, with one mean-value k-point in each supercell. In every functional the cell is held at r²SCAN's lattice, and the host's sites and the distances between them are r²SCAN's. At each charge r²SCAN relaxed many starts in the small cell (sites, bonds made or broken, spins and random moves), and the best of those in the main cell. HSE06 then relaxed the best few at the charges that might be stable, with further starts where a carrier might settle on one atom. PBE0, whose gap is wider, relaxed HSE06's lowest states again. Charged cells have Kumagai and Oba's correction (Phys. Rev. B 89, 195205), by our own code, with the static permittivity. Band edges are the perfect crystal's in the same functional, a hybrid's from a coarse mesh plus r²SCAN's change to a fine one, and they aren't shifted to the measured gap. A hybrid's band edges have the atoms where its own relaxed perfect supercell has them. As a check of the size, r²SCAN's lowest structures were relaxed again in the large cell. There is no spin–orbit coupling, dispersion term or vibrational energy. Each run's spin is collinear and fixed. Open shells with no net spin were tried only on dangling bonds in a covalent crystal, or where some moments had turned over by themselves. Holes on separate anions were mostly tried only with parallel spins, so their net spin is undecided.", "known_error": "Against 60 measured levels of pairs, most of them in Si and none a deep one in an oxide, this method's HSE06 missed by 0.09 eV on average and by at most 0.42, so close levels or spins may be in the wrong order, and 14 of the 60 came out metastable or at or beyond a band's edge. Against 18 measured binding energies HSE06 missed by 0.21 eV on average and by at most 0.74, nearly always binding too strongly. Other functionals' values weren't checked against measurements. Levels in wide-gap oxides and nitrides are probably less sure, since they move with the share of exact exchange. The large cell moved about 95% of r²SCAN's levels and bindings by 0.09 eV or less, though it tends to move a layered host's further. Searching 61 defects again, with three times the random moves, found a lower state in HSE06 for 5 of them, by 0.2 to 0.5 eV, and at 7 of 183 stable charges.", "definitions": "The two parts are nearest neighbours of their kinds of site, and an interstitial lies beside its partner or on an atom beside it. A binding energy is the separate parts' energy less the pair's, so it's positive where they attract. At a fixed charge the parts share it in the cheapest way that their counted states allow, which may leave a hole (h⁺) or an electron (e⁻) to the crystal. At a given Fermi level each has its own stable charge, and electrons come and go at that level. A neutral defect is the lowest of its neutral state and its charged ones with their carriers given to the crystal, at the band's edge or self-trapped. Each charge has the lowest sites, shape and spin that were found for it, so a level may join states on unlike sites. Levels are thermodynamic. Stable charges, structures and unlabelled values are HSE06's. A level at or just beyond an edge is of a localised state, and may lie inside the real gap, above all where HSE06's is too narrow. Another functional's values are for the same charges, from its own valence band, and may lie outside its own gap. They're left out where no such state was obtained in it, or its lowest isn't counted. A state isn't counted if a carrier has over 30% of its weight spread on the far half of the atoms, so shallow, hydrogen-like levels are missing, and such a donor or acceptor shows as charged across the gap. Nor is one in which the host breaks down at an extreme charge, by joining its anions with more holes than the parts bring or by further atoms leaving their sites, though most that have a milder charge's shape do count, as do most pairs with v_O at +2. Such states weren't searched in full. A state's energy is its cell's less the perfect cell's, with its electrons exchanged at the valence band's top and no reservoir for its atoms. Its nearest atoms are in Å from its middle. An atom's moment is the spin in its share of the cell, which can be a neighbour's dangling bond's. A small v is a vacancy.", "notes_with_values_in_HSE06_unless_they_name_another_method": [], "band_gap_eV": {"HSE06": 5.46, "PBE0": 6.2, "r2SCAN": 4.4}, "binding_energies": {"at_fixed_charge": [{"reaction": "Si_Al(+1) + Sr_La(0) → Si_Al–Sr_La(+1)", "binding_eV": {"HSE06": 0.04, "PBE0": 0.04}}, {"reaction": "Si_Al(+1) + Sr_La(-1) → Si_Al–Sr_La(0)", "binding_eV": {"HSE06": 0.13, "PBE0": 0.13, "r2SCAN": 0.14, "r2SCAN_in_the_large_cell": 0.13}}], "by_fermi_level_in_HSE06": [{"fermi_level": "the valence band's top", "reaction": "Si_Al(+1) + Sr_La(+1) + e⁻ → Si_Al–Sr_La(+1)", "binding_eV": {"HSE06": -0.07}}, {"fermi_level": "mid-gap", "reaction": "Si_Al(+1) + Sr_La(-1) → Si_Al–Sr_La(0)", "binding_eV": {"HSE06": 0.13}}, {"fermi_level": "the conduction band's bottom", "reaction": "Si_Al(+1) + Sr_La(-1) → Si_Al–Sr_La(0)", "binding_eV": {"HSE06": 0.13}}], "between_neutral_defects_in_HSE06": {"binding_eV": {"HSE06": 5.37}, "with_their_carriers_in_the_crystal": ["Si_Al(+1)"]}}, "stable_charges_in_HSE06": [1, 0], "charge_transition_levels": [{"transition": "(+1/0)", "above_valence_band_eV": {"HSE06": 0.13, "PBE0": 0.5}, "below_conduction_band_in_HSE06_eV": 5.33}], "parts_alone": {"Si_Al": {"stable_charges_in_HSE06": [1], "charge_transition_levels": []}, "Sr_La": {"stable_charges_in_HSE06": [1, 0, -1], "charge_transition_levels": [{"transition": "(+1/0)", "above_valence_band_eV": {"HSE06": 0.11, "PBE0": 0.47}, "below_conduction_band_in_HSE06_eV": 5.36}, {"transition": "(0/-1)", "above_valence_band_eV": {"HSE06": 0.22, "PBE0": 0.58}, "below_conduction_band_in_HSE06_eV": 5.24}]}}, "states": [{"method": "HSE06", "charge": 2, "stable_for_fermi_levels_eV": null, "net_spin_μB": 2, "structure": "One Si lies on a 6-fold site of Al, with 6 O at 1.80 to 1.82 Å. One Sr lies on a 12-fold site of La, with 12 O at 2.54 to 2.90 Å. Those two atoms are 3.24 Å apart. Its largest moments, in μB, are 0.56 on O, 0.56 on O, 0.12 on O and 0.12 on O.", "energy_eV": {"HSE06": 2611.812}, "of_which_Kumagai_Oba_correction_eV": 0.095}, {"method": "HSE06", "charge": 1, "stable_for_fermi_levels_eV": [0.0, 0.13], "net_spin_μB": 1, "structure": "One Si lies on a 6-fold site of Al, with 6 O at 1.79 to 1.82 Å. One Sr lies on a 12-fold site of La, with 12 O at 2.55 to 2.92 Å. Those two atoms are 3.24 Å apart. Its largest moments, in μB, are 0.55 on O and 0.12 on O.", "energy_eV": {"HSE06": 2611.802}, "of_which_Kumagai_Oba_correction_eV": -0.011, "nearest_atoms": ["Si 1.31 -0.78 -0.54", "Sr -1.31 0.78 0.54", "O 0.00 -1.40 0.52", "O 0.14 0.06 -1.61", "O 1.49 0.71 0.47", "O 2.53 -1.64 0.50", "O 1.17 -2.27 -1.56", "O 2.68 -0.20 -1.60", "O -0.07 3.01 0.56", "O -3.93 0.80 0.50", "O -1.52 2.31 -1.63", "O 0.08 1.39 2.74", "O -2.67 1.63 2.68", "O -2.63 -0.19 -1.69", "O -1.52 -0.83 2.79", "O -2.78 -1.66 0.57", "O -2.80 3.29 0.58", "Al 1.30 2.33 1.65", "Al -1.37 0.77 -2.72", "Al -1.36 3.86 -0.54", "Al -1.36 0.76 3.81", "La -1.36 -2.32 -1.63", "La 1.30 -0.77 2.75", "La 3.99 -2.34 -1.63", "La 1.30 -3.88 0.57", "Al -1.37 -2.32 1.65"]}, {"method": "HSE06", "charge": 0, "stable_for_fermi_levels_eV": [0.13, 5.46], "net_spin_μB": 0, "structure": "One Si lies on a 6-fold site of Al, with 6 O at 1.79 to 1.82 Å. One Sr lies on a 12-fold site of La, with 12 O at 2.56 to 2.88 Å. Those two atoms are 3.29 Å apart.", "energy_eV": {"HSE06": 2611.936}, "of_which_Kumagai_Oba_correction_eV": 0, "nearest_atoms": ["Si 1.34 -0.78 -0.55", "Sr -1.34 0.78 0.55", "O 0.02 -1.41 0.49", "O 0.18 0.09 -1.62", "O 1.54 0.69 0.49", "O 1.19 -2.26 -1.59", "O 2.55 -1.66 0.49", "O 2.72 -0.20 -1.59", "O -3.90 0.78 0.54", "O -0.04 2.98 0.54", "O -1.50 2.33 -1.67", "O -1.50 -0.80 2.75", "O -2.61 1.71 2.76", "O 0.13 1.40 2.75", "O -2.60 -0.17 -1.68", "O -2.75 -1.72 0.53", "O -2.77 3.27 0.54", "Al -1.33 0.77 3.81", "Al -4.01 2.31 1.63", "Al -1.33 3.86 -0.55", "Al -4.01 -0.77 -0.55", "Al 1.33 2.33 1.64", "Al -1.34 0.77 -2.73", "La 1.33 -0.77 2.73", "La -1.35 -2.31 -1.64", "La 1.34 -3.88 0.55"]}], "search": {"charges_tried": [-2, -1, 0, 1, 2], "r2SCAN_relaxations_in_the_small_cell": 173, "r2SCAN_relaxations_in_the_main_cell": 6, "HSE06_relaxations": 9}, "host_crystal": {"lattice": "relaxed in r²SCAN", "primitive_cell_Å": ["-2.6840 1.5496 4.3700", "-2.6840 -1.5496 -4.3700", "0.0000 -3.0992 4.3700"], "atoms_Å": ["La -2.6840 -1.5496 -1.0925", "La -2.6840 -1.5496 5.4625", "Al 0.0000 0.0000 0.0000", "Al -2.6840 -1.5496 2.1850", "O -2.8458 0.0000 3.2775", "O -2.5221 -3.0992 1.0925", "O -3.9450 -2.4646 3.2775", "O -1.4229 -0.6346 1.0925", "O -1.2610 -2.1842 3.2775", "O -4.1069 -0.9150 1.0925"], "static_permittivity_in_r2SCAN_xx_yy_zz": [25.7, 25.7, 28.8], "supercells": {"small": {"atoms": 80, "nearest_image_Å": 10.7}, "main": {"atoms": 160, "nearest_image_Å": 13.1, "matrix": [[-1, 1, -1], [-1, 1, 3], [3, 1, -1]], "k_point": [0.23, -0.23, -0.25]}, "large": {"atoms": 330, "nearest_image_Å": 16.1}}}, "run_times": ["search of many r²SCAN relaxations, four at a time, in the small cell, 8 runs (80 atoms): 585 to 1,418 s each on 16 vCPUs (AMD EPYC).", "r²SCAN relaxation, in the main cell, 7 runs: 46 to 316 s each on 8 vCPUs (AMD EPYC, Intel Xeon).", "HSE06 band edges, in the primitive cell (10 atoms): 12 s on 32 vCPUs (AMD EPYC).", "r²SCAN band edges, in the primitive cell, 2 runs (10 atoms): 6 to 11 s each on 32 vCPUs (AMD EPYC).", "HSE06 relaxation, in the main cell, 10 runs: 6 to 33 s each on one H100.", "r²SCAN relaxation, in the large cell, 2 runs: 5 to 6 s each on one H100.", "PBE0 relaxation, in the main cell, 4 runs: 6 to 19 s each on one H100.", "PBE0 band edges, in the primitive cell (10 atoms): 12 s on 32 vCPUs (AMD EPYC).", "HSE06 band edges, in the primitive cell (10 atoms): 35 s on 16 vCPUs (Intel Xeon).", "PBE0 band edges, in the primitive cell (10 atoms): 26 s on 16 vCPUs (Intel Xeon)."]}